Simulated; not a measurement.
{"material": "amorphous C₅₇Si₂₂H₂₁ at 2.175 g/cm³", "family": "covalent amorphous films", "design": {"base": "C", "second": "H", "second_percent": 21, "third": "Si", "third_percent": 22, "fourth": null, "fourth_percent": 0, "packing": 84}, "nominal_atomic_percent": {"C": 57.0, "H": 21.0, "Si": 22.0}, "method": "Learned potentials (NEPs) cooled 6 melts of about 114 atoms (starting temperature 3800 to 4000 K) at 8.4 to 35 K/ps, at the design's density. Of several coolings of each, the amorphous one of lowest energy was annealed by the learned potential PET-MAD. The amorphous ones were 4 from NEP89. r²SCAN+rVV10 then relaxed each glass's atoms at 0 K. Springs hindered gas molecules from forming while it was hot, and where there is Si they also hinder any O from bonding to C or H. The density is an input. So fast a quench leaves far more dangling bonds than a real film has, and the composition may really crystallise or unmix. VASP then calculated the cells in r²SCAN+rVV10 at one k-point, without spin. A learned potential proposes how the ions follow a strain or a field, and directions in which it slides are pinned. That can leave one cell's modulus a fifth too high. The moduli are Voigt's averages, an upper bound. Neighbours are counted within 0.4 Å of the sum of their covalent radii but not across four-membered rings, and their means are over the atoms other than hydrogen. The mean bond length averages each kind of bond's median, and leaves out bonds to hydrogen. The formation energy is from the elements' crystals and molecules, with no correction. The electrons' responses are plain r²SCAN's. The spectrum is of independent electrons on a finer mesh, with the empty bands raised by HSE06's shift. The index is at 633 nm, from ε∞ in a finite field, with that spectrum's dispersion.", "check_against_measurements": {"summary": "Against measurements on deposited films, at their measured densities, this method's mean error, and its root-mean-square error in a change, were: Young's modulus 15% high and 31% (9 cases, and 4 with no value); index 31% high and 76% (10 cases, and 7 with no value); dielectric constant κ 4% low and 23% (13 cases, and 1 with no value). Over amorphous materials of all sorts, they were 1% high and 2% for 50 bond lengths, and 1% high and 13% for 53 coordination numbers. The index did no better than predicting no change. No formation energy or thermal conductivity was compared.", "properties": {"Young's modulus": {"bar": "missed, with an error in a change of 31%, against a bar of 22% and 143% for predicting no change", "least_change_taken_as_resolved": "37%"}, "dielectric constant κ": {"bar": "missed, with an error in a change of 23%, against a bar of 15% and 40% for predicting no change", "least_change_taken_as_resolved": "27%"}, "mean bond length": {"bar": "missed, with an error in a change of 2.7% among films, against a bar of 2% and 22% for predicting no change", "least_change_taken_as_resolved": "4%"}, "mean coordination number": {"bar": "missed, with an error in a change of 13% (15% among films), against a bar of 10% and 69% for predicting no change", "least_change_taken_as_resolved": "17%"}}, "failed": {"refractive index": "an error in a change of 76%, against a bar of 3.5% and 18% for predicting no change"}}, "density_g_per_cm3": {"mean": 2.175, "standard_error": 0.0, "cells": 4}, "youngs_modulus_gpa": {"mean": 143.907, "standard_error": 3.77, "cells": 4}, "mean_coordination": {"mean": 3.514, "standard_error": 0.027, "cells": 4}, "mean_bond_length_angstrom": {"mean": 1.752, "standard_error": 0.01, "cells": 4}, "formation_energy_ev_per_atom": {"mean": 0.334, "standard_error": 0.007, "cells": 4}, "pressure_gpa": {"mean": 0.236, "standard_error": 1.625, "cells": 4}, "neighbours": {"C": {"C": {"number": 2.061, "median_distance_angstrom": 1.45}, "H": {"number": 0.318, "median_distance_angstrom": 1.093}, "Si": {"number": 0.95, "median_distance_angstrom": 1.903}}, "H": {"C": {"number": 0.865, "median_distance_angstrom": 1.093}, "Si": {"number": 0.135, "median_distance_angstrom": 1.484}}, "Si": {"C": {"number": 2.455, "median_distance_angstrom": 1.903}, "H": {"number": 0.129, "median_distance_angstrom": 1.484}, "Si": {"number": 1.406, "median_distance_angstrom": 2.371}}}, "notes_on_the_results": {"remarks": ["2 of the 6 melts ended with crystallites or stacked layers, and are left out.", "Cell 1 gave no response to a field. Its gap in r²SCAN is under 0.25 eV, which is too narrow for a finite field.", "Cell 2 gave no response to a field. Its ε∞ was very uneven or far too large, as a level in the gap can make it, and is left out.", "Cell 3 gave no response to a field. Its gap in r²SCAN is under 0.25 eV, which is too narrow for a finite field.", "HSE06's highest filled and lowest empty levels at Γ, which may be a defect's, lie 0.24, 0.89, 0.75 eV apart in the cells. It puts the six levels on each side of the gap 0.49 eV further apart, on average, than r²SCAN does."]}, "run_times": ["melt and quenches on learned NEPs in LAMMPS, and an anneal on PET-MAD-S 1.6, 6 runs (114 to 116 atoms): 4,439 to 6,419 s each on 4 vCPUs (AMD EPYC).", "r²SCAN+rVV10 relaxation in VASP, 4 runs (114 to 116 atoms): 409 to 644 s each on 16 vCPUs (AMD EPYC).", "r²SCAN response to a field in VASP, with no result, 2 runs: 63 to 69 s each on 16 vCPUs (AMD EPYC, Intel Xeon).", "r²SCAN+rVV10 elastic constants in VASP, 4 runs (114 to 116 atoms): 764 to 1,015 s each on 16 vCPUs (AMD EPYC).", "HSE06 levels in VASP, 3 runs (114 to 116 atoms): 66 to 98 s each on 16 vCPUs (AMD EPYC).", "r²SCAN optical spectrum in VASP, 3 runs (114 to 116 atoms): 264 to 473 s each on 16 vCPUs (AMD EPYC).", "r²SCAN response to a field in VASP (114 atoms): 1,080 s on 16 vCPUs (AMD EPYC).", "r²SCAN+rVV10 force constants in VASP (114 atoms): 611 s on 16 vCPUs (AMD EPYC)."]}